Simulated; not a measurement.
{"formula": "Ca6MgNi2", "space_group": "Immm", "property": "Bader charges", "method": {"name": "r²SCAN, with Bader's analysis of the density", "program": "our DFT code", "known_error": "In our tests on over 100 crystals, our DFT code's and VASP's mean charges of an element differed by 0.01 e in the median, and by about 0.3 e at most, in perchlorates, where our DFT code's match a calculation with all the electrons."}, "notes": ["Sites are numbered by element in the order of the structure's list, and are given only where an element's atoms differ by 0.05 e or more.", "A Bader charge is not an oxidation state: in a salt it's usually smaller, and in an alloy it also counts how the atoms share the space.", "Our own script averages the atoms' charges, and gives any maximum of the density on a bond between two like atoms of a non-metal or metalloid to those atoms.", "Electrons between the atoms, as in an electride, count as an atom's unless the density has a maximum there."], "caution": "Some of these results are doubtful; see the notes after them.", "structure": {"cell": {"a": 9.892, "b": 10.135, "c": 10.694}, "sites": [["Ca", "8l", 0, 0.2135, 0.2276], ["Ca", "8m", 0.3081, 0, 0.3212], ["Ca", "8n", 0.2966, 0.1823, 0], ["Mg", "2a", 0, 0, 0], ["Mg", "2c", 0.5, 0.5, 0], ["Ni", "4g", 0, 0.3849, 0], ["Ni", "4j", 0.5, 0, 0.1076]], "relaxed_in": "r²SCAN", "starting_structure": "a calculated one from the Alexandria database"}, "values": {"mean_charges_e": {"Ca": null, "Mg": -1.98, "Ni": -1.99}, "charges_of_unlike_sites_e": {"Mg1": -1.79, "Mg2": -2.17, "Ni1": -1.9, "Ni2": -2.08}, "mean_basin_volumes_Å3": {"Ca": 19.6, "Mg": 60.3, "Ni": 38.1}, "electrons_outside_the_atoms_per_formula_unit": null}, "ground_state": {"method": "r²SCAN", "program": "our DFT code", "energy_above_hull_meV_per_atom": 45, "magnetic_order": "none"}, "notes_on_the_results": {"notes": ["The density has maxima away from the nuclei, whose 0.76 electrons per formula unit belong to no atom.", "Some are so faint that a small change of the density could remove them. Ca has +1.12 e with them and about +0.99 without, so its charge is not settled.", "The basins leave out 5% of the cell, where the density is under 0.001 electrons per bohr³ or belongs to no atom."]}, "run_times": {"this_property": ["Our DFT code, r²SCAN single point with Bader charges (18 atoms, 192 k-points): 33 s on 16 vCPUs (Intel Xeon)."]}}